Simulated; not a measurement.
{"formula": "YPd2Sn2", "space_group": "I4/mmm", "property": "plasma frequency and Fermi velocity", "method": {"name": "r²SCAN", "program": "The DFT code and BoltzTraP2 26.3.1", "known_error": "In our tests on 28 metals, its plasma frequencies missed the measured ones by 13% in the median and were mostly too high, most of all in the magnets Fe and FeSn, at 1.7 and 2.6 times the measured."}, "notes": ["BoltzTraP2 interpolated the bands from 180 irreducible k-points. The sums over the Fermi surface are at 300 K, without spin–orbit coupling. The plasma frequency is Drude's, unscreened. All electrons are taken to have one mean free path λ, which isn't calculated. Correlations that make electrons heavier are left out."], "caution": "The crystal's structure or ground state is in some doubt; see the notes after the results.", "values": {"plasma_frequency_eV": 5.33, "rms_fermi_velocity_1e5_m_per_s": 6.85, "resistivity_times_mean_free_path_1e-16_ohm_m2": 13.0, "lowest_plasma_frequency_eV": 4.81, "highest_plasma_frequency_eV": 6.24, "resistivity_times_mean_free_path_along_best_axis_1e-16_ohm_m2": 9.69, "resistivity_times_mean_free_path_along_worst_axis_1e-16_ohm_m2": 15.6}, "structure": {"cell": {"a": 4.493, "c": 10.856}, "sites": [["Y", "2a", 0, 0, 0], ["Pd", "4d", 0, 0.5, 0.25], ["Sn", "4e", 0, 0, 0.3735]], "relaxed_in": "r²SCAN", "starting_structure": "a calculated one from the Alexandria database"}, "ground_state": {"method": "r²SCAN", "program": "dft", "energy_above_hull_meV_per_atom": 104, "magnetic_order": "none"}, "notes_on_the_results": {"notes": ["The plasma frequency is 4.81 eV in the ab plane and 6.24 along c, with a root mean square of 5.33. On their own k-mesh, these sums have 0.51 states per eV and atom at the Fermi level.", "The resistivity times λ is 15.6 × 10⁻¹⁶ Ω m² in the ab plane and 9.69 along c, with a harmonic mean of 13.0.", "The remaining notes are on the crystal's structure and ground state.", "Another structure of this formula, one built by analogy with a form of CePd₂Sn₂, in space group P4/nmm, lies 44 meV per atom below the crystal."]}, "run_times": {"this_property": ["r²SCAN single point with band energies, 3 runs (5 atoms, 400 k-points): from 13 s (bands at 89 k-points) to 35 s (bands at 320 k-points) on 4 vCPUs (Intel Xeon), summing to 65 s.", "BoltzTraP2, band interpolation and Boltzmann transport, 2 runs (5 atoms, 4 bands): 8 s (89 irreducible k-points) and 9 s (180 irreducible k-points) on 4 vCPUs (AMD EPYC).", "Together these used 5.5 vCPU-minutes."]}}